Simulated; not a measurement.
{"formula": "Sr8InBi5", "space_group": "I-4", "property": "orbital make-up of the electronic states", "method": {"name": "r²SCAN+rVV10, with Löwdin's projections of the states", "program": "our DFT code", "known_error": "In our tests on 61 crystals, our DFT code and VASP agreed within 0.05 eV on a centre and 1 point on a share nine times in ten, but another choice of orbitals often changes a share by 10 to 60% of itself, and typically moves a centre by 0.1 eV, or by 0.3 for an early metal's d and 0.7 for a metal's p."}, "notes": ["Our DFT code projects the states on free atoms' orbitals, made orthogonal by Löwdin's method, and our own script averages over energy, so counts and shares are approximate.", "A shell's centre is the mean energy of the middle 80% of its filled states, over all its element's atoms, and its marks are the means around their 10% and 90% points. Its count includes its share of the bonds, so a formally empty shell has one too.", "Energies are from the Fermi level, and states are counted down to −17 eV. A shell may have gaps between its marks, so its centre is a mean and needn't be a level. Weight in a distant band can pull a mark far out, and the centre too.", "Densities of states are of both spins, and are converged to about 5%, except beside narrow peaks and in dips. Those at the Fermi level are averaged over about 0.1 eV, so beside a steep edge they take in its tail.", "The rest of the states lies in shells that aren't named, such as most elements' outer s, or in no orbital, as between the atoms. Most metals' empty p shells aren't projected on, so their neighbours' counts and shares take in part of that weight.", "The empty d shell of Sr is projected on for the shares, and not for the counts.", "The d shell of Sr is wide enough to take in part of the neighbours' states, so its weight at the Fermi level can be too high.", "These states are calculated without spin–orbit coupling, which would split Bi 6p and In 5p.", "The remaining notes are on the crystal's structure and ground state.", "r²SCAN+rVV10 can give a metal moments that are too large, or that the real one lacks, and can choose the wrong order."], "values": {"filled_shells": {"In 5s": {"electrons_per_atom": 1.7, "centre_eV": -5.21, "lower_mark_eV": -6.0, "upper_mark_eV": -3.3}, "In 5p": {"electrons_per_atom": 2.5, "centre_eV": -1.1, "lower_mark_eV": -2.4, "upper_mark_eV": -0.2}, "Bi 6s": {"electrons_per_atom": 1.8, "centre_eV": -9.91, "lower_mark_eV": -10.1, "upper_mark_eV": -9.6}, "Bi 6p": {"electrons_per_atom": 4.8, "centre_eV": -1.31, "lower_mark_eV": -2.4, "upper_mark_eV": -0.5}}, "states_at_the_fermi_level_per_eV_per_atom": 0.32, "mean_states_per_eV_per_atom_in_ranges_from_the_fermi_level": {"−1.5 to 0 eV": 0.93, "−0.3 to 0 eV": 0.28, "0 to 0.3 eV": 0.21, "0 to 1.5 eV": 0.19}, "shares_at_the_fermi_level_percent": {"Bi 6p": 36, "In 5p": 30, "Sr 4d": 30, "the rest": 3}, "states_at_the_fermi_level_per_eV_per_atom_of_its_element": {"Sr 4d": 0.17, "In 5s": 0.004, "In 5p": 1.36, "Bi 6s": 0.003, "Bi 6p": 0.33}}, "structure": {"cell": {"a": 10.161, "c": 10.093}, "sites": [["Sr", "8g", 0.0749, 0.1838, 0.3131], ["Sr", "8g", 0.0739, 0.3327, 0.9499], ["In", "2a", 0, 0, 0], ["Bi", "2c", 0, 0.5, 0.25], ["Bi", "8g", 0.131, 0.2505, 0.6324]], "relaxed_in": "r²SCAN+rVV10", "starting_structure": "a calculated one from the Alexandria database"}, "ground_state": {"method": "r²SCAN+rVV10", "program": "our DFT code", "energy_above_hull_meV_per_atom": 70, "magnetic_order": "ferromagnetic"}, "notes_on_the_results": {"notes": ["Within 1.5 eV of the Fermi level the density of states, per eV and atom and averaged over about 0.1 eV, is highest (1.31) at −1.30 eV. It stays above half of that from −1.58 to −0.33 eV, which reaches beyond those 1.5 eV. Unaveraged, it is under 0.002, as in a gap or a very light band, from about +1.27 to +1.67 eV."]}, "run_times": {"this_property": ["Our DFT code, r²SCAN+rVV10 single point with density of states, 2 runs (14 atoms, 5×5×5 k-mesh, 9×9×9 k-mesh for the density of states, spin-polarised): 2.4 to 3.5 min each on 16 vCPUs (AMD EPYC).", "Of these, the runs added for the analysis of the shells (methods run: r²SCAN+rVV10) used 39 vCPU-minutes.", "Of these, the runs added for the analysis of the Fermi level (methods run: r²SCAN+rVV10) used 56 vCPU-minutes.", "A calculation may also rest on runs that weren't added for it."]}}